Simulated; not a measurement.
{"formula": "Mg2B24C", "space_group": "P-4n2", "property": "point defect", "of": {"defect": "Mg vacancy", "site": ["Mg", "2c", 0, 0.5, 0.25]}, "method": {"name": "HSE06 supercell at one k-point, with the atoms held where r²SCAN left them after a search in PBEsol, and corrected for its size", "program": "VASP 6.6.1, with our DFT code for the band gap and the permittivities, and pydefect 0.10.1 for the correction", "known_error": "This sort of defect wasn't checked systematically, but donors' levels deeper than 0.1 eV were 0.3 eV from measured ones on average, and anion vacancies' 0.5 eV."}, "notes": ["The remaining notes are on the crystal's structure and ground state.", "The gap in r²SCAN is typically 20 to 30% too narrow, by our tests."], "caution": "Some of these results are doubtful; see the notes after them.", "structure": {"cell": {"a": 8.947, "c": 5.077}, "sites": [["Mg", "2a", 0, 0, 0], ["Mg", "2c", 0, 0.5, 0.25], ["B", "8i", 0.0778, 0.2407, 0.9153], ["B", "8i", 0.0797, 0.3252, 0.5985], ["B", "8i", 0.0926, 0.7692, 0.0874], ["B", "8i", 0.0985, 0.6938, 0.4164], ["B", "8i", 0.116, 0.1283, 0.6245], ["B", "8i", 0.2354, 0.2514, 0.4149], ["C", "2b", 0, 0, 0.5]], "relaxed_in": "r²SCAN", "starting_structure": "a calculated one from the Materials Project"}, "values": {"host_band_gap_eV": 3.39, "stable_charges": [0, -1, -2], "further_charges_may_be_stable": true, "transition_levels": [{"charges": "0/-1", "above_valence_band_eV": null, "below_conduction_band_eV": null}, {"charges": "-1/-2", "above_valence_band_eV": null, "below_conduction_band_eV": null}]}, "ground_state": {"method": "r²SCAN", "program": "our DFT code", "energy_above_hull_meV_per_atom": 0, "magnetic_order": "none"}, "notes_on_the_results": {"notes": ["Charges from +2 to −2 were calculated, in a supercell of 108 atoms whose images lie 10.2 Å apart. There, at one mean-value k-point, away from Γ, VASP relaxed nine defect structures with PBEsol, and then, with r²SCAN, the best at each charge that the defect held. A relaxation stops, often at its first step in the second functional, once it is predicted to gain under 4 meV more in the first or 8 meV in the second, and that gain is counted. One that runs out of steps may have up to 50 meV left. The size correction (after Kumagai and Oba) uses a static permittivity of 10.2. Of two sites it is on the one that is lowest at a charge of 0, by 0.35 eV in PBEsol. Its other charges were started only there, and on another site its levels may differ.", "VASP then ran HSE06 on three of the defect's structures and on the perfect cell, with the atoms held. Those are the states that were stable in r²SCAN or might become so, and the hybrid hasn't tested any other charge. The valence-band top is the perfect cell's highest level, moved by r²SCAN's step from its k-point to the true top, and the gap of 3.4 eV is HSE06's by our DFT code.", "A carrier is widely spread in the hybrid. In so small a cell its exchange with itself and the size correction then make its level too deep, so that isn't settled. In our tests such acceptors came out 0.15 to 0.35 eV deeper than measured.", "As the Fermi level rises through the gap, the defect's charge goes from 0 to −1, then −2. (0/−1) isn't settled: at a charge of 0, a further hole may well be held like the one before it, but this method can't show by how much. (−1/−2) isn't settled, and came out 0.34 eV above the valence-band top and 3.05 eV below the conduction-band bottom. It isn't known whether the defect can turn positive.", "Counting from the valence-band top, the study from r²SCAN's energies, in the same gap, has (0/−1) not settled; (−1/−2) at 0.21 eV.", "At a charge of −1, with one unpaired electron, its 8 nearest B (at first 2.12 to 2.47 Å away) move about 0.1 Å inwards. At a charge of −2, its 8 nearest B (at first 2.12 to 2.47 Å away) move about 0.1 Å inwards.", "In HSE06 some of the charge is in a band at a charge of 0, so that state is left out.", "At a charge of −1 a carrier has a wide orbital, which in so small a cell gains up to 0.16 eV too much by exchange with itself, so it may be bound that much less.", "These further numbers aren't settled. A state at a charge of 0 isn't counted, since some of the charge is in a band. If it is counted, then by HSE06's own states, at 0, −1 and −2, (0/−1) lies 0.02 eV above the valence-band top. The energy of so spread a hole depends on the cell. At its one k-point, the perfect crystal's highest filled level lies 0.41 eV below the valence-band top, and the hole gains up to 0.16 eV by exchange with itself.", "HSE06 often makes so wide a gap too narrow, by a few tenths of an eV or, in the widest, by over 2 eV, so levels may lie further from one edge or both than is given, and one just inside the true gap may be missed."]}, "run_times": {"this_property": ["Our DFT code, r²SCAN single point (54 atoms, 24 k-points): 19 s on 4 vCPUs (AMD EPYC).", "Our DFT code, HSE06 single point with band energies (54 atoms, 45 k-points, bands at 1 k-point): 2.7 min on 16 vCPUs (AMD EPYC).", "Our DFT code, r²SCAN single point with band energies (54 atoms, 54 k-points, bands at 4 k-points): 11 s on 16 vCPUs (AMD EPYC).", "Our DFT code, r²SCAN DFPT Γ-point phonons, permittivity and Born charges with their ground state (54 atoms, 54 k-points, further k-points of its own for the field's response): 3.8 min on 16 vCPUs (AMD EPYC).", "pydefect, finite-size charge corrections, 10 runs: 2 to 3 s each on 4 vCPUs, summing to 22 s.", "Its runs, timed or not, include those on the perfect crystal, and the semilocal search for the defect's structures."]}}